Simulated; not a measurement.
{"formula": "YFe2B6", "space_group": "Immm", "property": "magnetic ground state among collinear orders", "method": {"name": "r²SCAN", "program": "dft", "known_error": "On metals of V to Ni other than oxides and halides in our tests, it told rightly whether a magnet has a net moment or is an antiferromagnet in 82 of 96, made strong magnets' net moments 14% too large on average, and gave moments to 13 of 22 that have no magnetic order. Its competing phases and elements may have used any of our builds. Put on one zero, their energies agreed within 0.13 meV per atom in nine of ten, but about one magnetic run in fifty ended in another state."}, "notes": ["The moments are spins alone, and a site's is that within a sphere whose radius is about 0.4 of its atom's shortest bond.", "r²SCAN puts the magnetic metals Cr, Fe and Co too low in energy beside many of their compounds, so one that has been made can seem unstable, most of all where that element is among its competing phases.", "Plain r²SCAN's moments in the antiferromagnetic metals that we tested were about right where the measured ones are large, but 1 to 2 μB too high where those are about 2 μB or less. Plain r²SCAN also gives moments, small or large, to many metals that have no magnetic order."], "caution": "Some of these results are doubtful; see the notes after them.", "structure": {"cell": {"a": 3.089, "b": 6.306, "c": 8.222}, "sites": [["Y", "2a", 0, 0, 0], ["Fe", "4j", 0.5, 0, 0.3429], ["B", "4h", 0, 0.1441, 0.5], ["B", "8l", 0, 0.2383, 0.3051]], "relaxed_in": "r²SCAN", "starting_structure": "a calculated one from the Alexandria database"}, "values": {"magnetic_order": "antiferromagnetic", "kind_of_order_is_decided_in_this_method": true, "net_moment_μB_per_formula_unit": 0.0, "site_moments_μB": {"Fe": [1.52, -1.52]}, "list_of_orders": [{"order": "the ground state's order (spins opposed in none of the Fe–Fe pairs at 2.58 Å, none at 3.08 Å, half at 3.83 Å and all at 5.64 Å)", "energy_meV_per_magnetic_atom": -32}, {"order": "spins opposed in none of the Fe–Fe pairs at 2.58 Å, none at 3.08 Å, all at 3.83 Å and none at 5.64 Å", "energy_meV_per_magnetic_atom": -10.5}, {"order": "parallel spins", "energy_meV_per_magnetic_atom": 0}, {"order": "spins opposed in none of the Fe–Fe pairs at 2.58 Å, all at 3.08 Å, half at 3.83 Å and all at 5.64 Å", "energy_meV_per_magnetic_atom": 14.7}, {"order": "spins opposed in all of the Fe–Fe pairs at 2.58 Å, none at 3.08 Å, all at 3.83 Å and all at 5.64 Å", "energy_meV_per_magnetic_atom": 29}]}, "ground_state": {"method": "r²SCAN", "program": "dft", "energy_above_hull_meV_per_atom": 34}, "notes_on_the_results": {"notes": ["By their coarse meshes of k-points, the list's energies can be several meV off.", "Spins are parallel out to 3.09 Å, and opposed in half of the Fe–Fe pairs at 3.83 Å and in none at 4.03 Å. The spins form (011) layers 1.6 to 3.4 Å apart, two up and two down.", "This is the lowest state found from 16 collinear starts. The list's distances and energies, per Fe, are from rougher runs with fewer k-points, on the structure relaxed from parallel spins. With the two compared states relaxed and with the full k-points, this state lies 36 meV per Fe below parallel spins. The list leaves out further states, from +17.5 up.", "In its magnetic order, a distortion shifts atoms by up to 0.01 Å, which is averaged out in the structure that is given."]}}